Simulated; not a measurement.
{"formula": "CaGa4O7", "space_group": "C2/c", "property": "relaxed structure and formation energy", "method": {"name": "r²SCAN", "program": "dft", "known_error": "On oxides and halides in our tests, it missed measured formation enthalpies by 0.07 eV per atom and volumes by 1% on average. Its competing phases and elements may have used one too. Put on one zero, their energies agreed within 0.13 meV per atom in nine of ten, but about one magnetic run in fifty ended in another state."}, "notes": ["The hull is built from a list of measured and predicted phases of these elements, in the same method. Most of those were relaxed by a learned potential and then loosely by DFT, which in a few left the potential's cell as it was.", "A label such as Ga1 counts that element's sites, in the structure's order.", "The formation energy is relative to fcc Ca, α-Ga and O₂ molecules.", "Our list of phases has no other structure of this formula, so none was compared.", "The gap in r²SCAN is typically 20 to 30% too narrow, by our tests."], "values": {"formation_energy_eV_per_atom": -2.306, "energy_above_hull_meV_per_atom": 0, "cohesive_energy_eV_per_atom": 5.08, "band_gap_eV": 3.33, "gap_is_direct": true, "least_direct_gap_eV": 3.33, "density_g_per_cm3": 4.41, "volume_Å3_per_atom": 13.53, "magnetic_order": "none", "dimensions_of_bonding": 3, "is_polar": false, "nearest_neighbours_Å": {"Ga–O": 1.8, "Ca–O": 2.31}, "neighbours": {"Ca": "5 O (2 at 2.31, 2 at 2.33 and 1 at 2.35 Å) [distorted CaO₅ trigonal bipyramid]", "Ga1 and Ga2": "4 O at 1.80 to 1.88 Å [GaO₄ tetrahedron, angles 101 to 120°]", "O1, O2 and O3": "2 Ga at 1.80 to 1.85 Å (121 to 128° apart) and 1 Ca at 2.31 to 2.35 Å", "O4": "3 Ga (1 at 1.87 and 2 at 1.88 Å)"}, "shortest_distances_of_other_pairs_Å": {"Ga–Ga": 3.04, "Ca–Ga": 3.35}, "lowest_mixture_of_other_formulas": [{"formula": "CaGa2O4", "space_group": "Pna2_1", "share_of_atoms": 0.583, "formation_energy_eV_per_atom": -2.459, "structure_is_from": "the Materials Project"}, {"formula": "Ga2O3", "space_group": "C2/m", "share_of_atoms": 0.417, "formation_energy_eV_per_atom": -2.087, "structure_is_from": "the Materials Project"}], "energy_above_that_mixture_meV_per_atom": -2}, "measured": ["Measured at an unlisted temperature: a = 13.065 Å, b = 9.079 Å, c = 5.600 Å and β = 105.15° (Deiseroth and Müller-Buschbaum, Zeitschrift für anorganische und allgemeine Chemie, 1971; COD 2002230). The relaxed volume is 1.3% larger. In the measured cell, the relaxed fractional coordinates put every atom within 0.24 Å of its measured place.", "Measured: volume 13.36 Å³/atom (diffraction)."], "structure": {"cell": {"a": 13.113, "b": 9.119, "c": 5.617, "beta": 104.78}, "sites": [["Ca", "4e", 0, 0.2066, 0.25], ["Ga", "8f", 0.121, 0.4365, 0.7447], ["Ga", "8f", 0.16, 0.0852, 0.8134], ["O", "4e", 0, 0.464, 0.25], ["O", "8f", 0.1136, 0.25, 0.6355], ["O", "8f", 0.1141, 0.0659, 0.0935], ["O", "8f", 0.1929, 0.4384, 0.0801]], "relaxed_in": "r²SCAN", "before_relaxation": {"source": "a measured one from the Crystallography Open Database", "space_group": "C2/c", "cell": {"a": 13.065, "b": 9.079, "c": 5.6, "beta": 105.15}, "sites": [["Ca", "4e", 0, 0.203, 0.25], ["Ga", "8f", 0.121, 0.438, 0.743], ["Ga", "8f", 0.16, 0.085, 0.812], ["O", "4e", 0, 0.438, 0.25], ["O", "8f", 0.116, 0.25, 0.645], ["O", "8f", 0.117, 0.068, 0.09], ["O", "8f", 0.195, 0.442, 0.075]]}}, "notes_on_the_results": {"notes": ["DFT reaches this structure both by itself and after a learned potential has taken the relaxation's first steps. No distortion of lower symmetry was looked for, except any that an order of spins or orbitals brings, so the crystal may be unstable against one.", "Through its 5 O, Ca shares corners with 10 Ga. Through its 4 O, Ga1 shares corners with 2 Ca and 6 Ga (Ga–O–Ga 108 to 128°). Through its 4 O, Ga2 shares corners with 3 Ca and 5 Ga (Ga–O–Ga 121 to 128°).", "The relaxed crystal is itself among the listed phases, one from the Materials Project, and the Materials Project or the COD lists a sample in its space group.", "No moments survive from a start with parallel spins.", "The band gap is direct, at Γ."]}, "run_times": {"relaxation_and_ground_state": ["r²SCAN single point, 3 runs (24 atoms): from 23 s to 50 s (both of those: 32 k-points, spin-polarised) on 4 vCPUs, summing to 1.7 min.", "r²SCAN relaxation, 2 runs (24 atoms): 17 s (24 k-points, 5 steps) and 18 s (32 k-points, 4 steps) on 4 vCPUs (Intel Xeon).", "r²SCAN single point with band energies, 2 runs (24 atoms, 32 k-points): 9 s (bands at 5 k-points) and 28 s (bands at 78 k-points) on 4 vCPUs (AMD EPYC 9R45).", "Together these used 12 vCPU-minutes."]}}